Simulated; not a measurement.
{"formula": "Rb2CaMgBr6", "space_group": "Fm-3m", "property": "point defect", "of": {"defect": "Br vacancy"}, "method": {"name": "r²SCAN+rVV10 supercell at one k-point, searched from several starting structures in PBEsol, corrected for its size, and set against HSE06's band edges", "program": "VASP 6.6.1, with our DFT code for the band edges and the permittivity, and pydefect 0.10.1 for the correction", "known_error": "Seven anion vacancies' levels were 0.6 eV from measured ones on average; formation energies were 0.5 eV off for Schottky and Frenkel pairs, nearly all in halides, and a like calculation of neutral oxygen vacancies was 0.8 eV off."}, "notes": ["Charges from +1 to −1 were calculated, in a supercell of 50 atoms whose images lie 10.9 Å apart. There, at one mean-value k-point, away from Γ, VASP relaxed eight defect structures with PBEsol, and then, with r²SCAN+rVV10, the best at each charge that the defect held. A relaxation stops, often at its first step in the second functional, once it is predicted to gain under 4 meV more in the first or 8 meV in the second, and that gain is counted. One that runs out of steps may have up to 50 meV left. The size correction (after Kumagai and Oba) uses a static permittivity of 11.6.", "Only the nearest neighbours are listed, so longer bonds may be left out.", "The remaining notes are on the crystal's structure and ground state.", "The gap of a halide in r²SCAN+rVV10 is typically 25 to 35% too narrow, by our tests."], "caution": "Some of these results are doubtful; see the notes after them.", "structure": {"cell": {"a": 10.905}, "sites": [["Rb", "8c", 0.25, 0.25, 0.25], ["Ca", "4a", 0, 0, 0], ["Mg", "4b", 0.5, 0.5, 0.5], ["Br", "24e", 0.2582, 0, 0]], "relaxed_in": "r²SCAN+rVV10", "starting_structure": "a calculated one from the Alexandria database"}, "values": {"stable_charges": null, "transition_levels": null, "formation_energy_with_fermi_level_at_valence_band_top_eV": null, "formation_energy_with_fermi_level_in_mid_gap_eV": null}, "ground_state": {"method": "r²SCAN+rVV10", "program": "our DFT code", "energy_above_hull_meV_per_atom": 25, "magnetic_order": "none"}, "notes_on_the_results": {"notes": ["The band edges are HSE06's, by our DFT code, 5.3 eV apart. Aligned by the mean electrostatic potential, HSE06's valence-band top lies 0.45 eV below r²SCAN+rVV10's, and its conduction-band bottom 0.03 eV above r²SCAN+rVV10's, whose gap is 4.80 eV with the supercell's settings. Unless it is said below, a deep level stays put while those edges move, so its depth changes by that edge's shift.", "The defect's levels aren't settled, since at a charge of 0 and −1 the whole cell rearranged. Started from the same rearrangement, the perfect supercell falls by 0.37 eV in PBEsol, so at the search's rough settings the crystal itself isn't stable.", "The study goes on without counting those runs of the defect, so none of the numbers below is settled. As the Fermi level rises through the gap, the defect's charge goes from +1 to −1. (+1/−1) lies 4.21 eV above the valence-band top and 1.07 eV below the conduction-band bottom. It takes more than one electron at once (negative U), and there the charge 0 lies 0.14 eV higher.", "At a charge of +1, its nearest Mg (at first 2.64 Å away) moves about 0.15 Å outwards, and its nearest Ca (at first 2.82 Å away) moves about 0.15 Å outwards. At a charge of −1, one Mg atom nearby moves 1.6 Å towards the site, and then has 4 Br at 2.97 to 3.00 Å and 1 Ca at 3.50 Å.", "Formation energy, not settled: −0.18 eV with the Fermi level in mid-gap (−2.82 eV at the valence-band top and 0.32 eV at the conduction-band bottom), under the conditions of growth that favour the defect most, with a chemical potential, counted from the element at 0 K, of −2.62 eV for Br, in equilibrium with elemental Mg, solid RbCaBr₃ (structure by analogy), solid RbMgBr₃ (structure by analogy) and solid Rb₄CaBr₆ from Alexandria. Under the conditions that favour it least, it costs 1.54 eV more. Where the energy is below zero, the defect would form until it had moved the Fermi level. These energies put the crystal 25 meV per atom above its competing phases of other formulas, which is within the functional's error, so it is taken as level with them, which narrows the chemical potentials' range or fixes them.", "At a charge of −1 the defect can capture a hole from the valence-band top, which frees 4.07 eV. Its luminescence isn't settled, since its levels aren't, so these numbers are only for information. The atoms then move, by 7.4 amu^½ Å in mass-weighted distance, and give 1.37 eV to phonons, so the emission peaks at 2.70 eV. Of that relaxation, 0.42 eV is the correction for the cell's size, mostly for the ions' polarisation beyond it. The motion and its forces are only those within the cell. By the forces that set off that motion, the phonons' mean energy is 22 meV, and so the Huang–Rhys factor is 63. That makes the band 0.41 eV wide at half its height in the cold, and 0.64 eV at 300 K. The two states' parabolas cross 1.3 eV up, which is the classical barrier to capture without light. Any error in HSE06's gap passes into these energies. This capture is at the level (0/−1), 4.07 eV above the valence-band top and 1.21 eV below the conduction-band bottom. That isn't among the levels above, since the state at a charge of 0 misses being stable by 0.14 eV where it comes nearest. In that state, with one unpaired electron and 44% of the atoms' spin on one Mg and one Ca, its nearest Mg (at first 2.64 Å away) moves about 0.6 Å inwards, and its nearest Ca (at first 2.82 Å away) moves about 0.2 Å inwards.", "At a charge of 0 and −1 at least one starting structure didn't settle, or rearranged the whole cell, and is left out.", "These further numbers aren't settled. States at a charge of 0 and −1 aren't counted, since the whole cell rearranged. If they are counted, then by r²SCAN+rVV10's own states, at +1, 0 and −1, (+1/−1) lies 1.23 eV below the conduction-band bottom, and the uncounted state at a charge of 0 misses being stable by 0.04 eV. A rearranged cell's energy may include the 0.37 eV that the perfect supercell gains too."]}, "run_times": {"this_property": ["Our DFT code, r²SCAN single point, 2 runs (10 atoms): 5 s (3×3×3 k-mesh) and 8 s (5×5×5 k-mesh) on 4 vCPUs (Intel Xeon).", "Our DFT code, r²SCAN single point with band energies, 3 runs (10 atoms): from 6 s (3×3×3 k-mesh, bands at 2 k-points) to 11 s (4×4×4 k-mesh, bands at 4 k-points) on 4 vCPUs (Intel Xeon), summing to 28 s.", "Our DFT code, HSE06 single point (10 atoms, 16 k-points): 11 s on 16 vCPUs (Intel Xeon).", "Our DFT code, r²SCAN DFPT Γ-point phonons, permittivity and Born charges with their ground state (10 atoms, 3×3×3 k-mesh, further k-points of its own for the field's response): 67 s on 4 vCPUs (Intel Xeon).", "pydefect, finite-size charge corrections, 9 runs: 2 to 3 s each on 4 vCPUs, summing to 19 s.", "Its runs, timed or not, include those on the perfect crystal, and any on an element, but not those behind its hull of competing phases."]}}